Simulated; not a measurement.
{"material": "amorphous As₂₇Si₂₃Se₅₀", "family": "infrared chalcogenide glasses", "design": {"base": "Se", "second": "As", "second_percent": 27, "third": "Si", "third_percent": 23, "fourth": null, "fourth_percent": 0}, "nominal_atomic_percent": {"As": 27.0, "Se": 50.0, "Si": 23.0}, "method": "One cell of this glass, which learned potentials quenched from the melt and DFT then relaxed. One cell's values scatter about the glass's. The melts were cooled under a load, which was chosen to bring six trial glasses near their measured densities. So fast a quench leaves more disorder than a real glass has, and the composition may really crystallise or unmix. VASP then calculated the cells in r²SCAN+rVV10 at one k-point, without spin. A cell counts as relaxed if no force is over 0.15 eV/Å. A learned potential proposes how the ions follow a strain or a field, and directions in which it slides are pinned. That can leave one cell's modulus a fifth too high. The moduli are Voigt's averages, an upper bound. Neighbours are counted within 0.4 Å of the sum of their covalent radii but not across four-membered rings, and their means are over the atoms. The mean bond length averages each kind of bond's median. The formation energy is from the elements' crystals and molecules, whose runs had their own cutoff and k-meshes, with no correction. The electrons' responses are plain r²SCAN's. The spectrum is of independent electrons on a finer mesh, with the empty bands raised by HSE06's shift. Tauc's line is fitted where α is 100,000 to 400,000 per cm. The index is at 1550 nm, from that spectrum alone. The index leaves out the defects' absorption, below the Tauc gap or under 0.25 eV in r²SCAN. A nearly gapless cell's index can be a fifth from the others'.", "check_against_measurements": {"summary": "Against measurements on chalcogenide films and glasses, this method's mean error, and its root-mean-square error in a change, were: density 3% low and 4% (32 cases, and 1 with no value); Young's modulus 14% low and 20% (32 cases); index 7% high and 11% (18 cases); dielectric constant κ 4% high and 24% (8 cases, and 2 with no value); Tauc gap 22% low and 29% (27 cases). Over amorphous materials of all sorts, they were 1% high and 2% for 50 bond lengths, and 1% high and 13% for 53 coordination numbers. Between like materials the Tauc gap did no better than predicting no change. There were too few cases to judge dielectric constant κ. No formation energy or thermal conductivity was compared.", "properties": {"density": {"bar": "met", "least_change_taken_as_resolved": "10%"}, "Young's modulus": {"bar": "missed, with an error in a change of 20%, against a bar of 13% and 44% for predicting no change", "least_change_taken_as_resolved": "22%"}, "refractive index": {"bar": "missed, with an error in a change of 11%, against a bar of 3.5% and 22% for predicting no change", "least_change_taken_as_resolved": "13%"}, "mean bond length": {"bar": "missed, with an error in a change of 2.7% among films, against a bar of 2% and 22% for predicting no change", "least_change_taken_as_resolved": "4%"}, "mean coordination number": {"bar": "missed, with an error in a change of 13% (15% among films), against a bar of 10% and 69% for predicting no change", "least_change_taken_as_resolved": "17%"}}, "failed": {"Tauc gap, between like materials": "an error in a change of 29%, against a bar of 9% and 24% for predicting no change"}}, "atoms_in_the_cell": {"As": 26, "Se": 49, "Si": 23}, "density_g_per_cm3": 3.651, "youngs_modulus_gpa": 13.232, "mean_coordination": 2.735, "mean_bond_length_angstrom": 2.354, "formation_energy_ev_per_atom": -0.24, "static_dielectric_constant": 6.599, "refractive_index": 2.383, "tauc_gap_ev": 2.181, "bulk_modulus_gpa": 10.732, "shear_modulus_gpa": 5.111, "electronic_dielectric_constant": 5.403, "hse06_gap_between_levels_at_gamma_ev": 2.046, "failures": [], "structure_from_the_learned_potential": {"cubic_cell_side_angstrom": 14.177, "positions_angstrom": {"As": [[1.867, 5.193, 13.667], [11.138, 10.564, 13.332], [3.332, 4.734, 11.68], [3.605, 2.241, 11.131], [12.02, 5.008, 13.288], [11.656, 2.037, 10.671], [14.141, 11.939, 4.041], [12.137, 10.467, 4.079], [5.613, 1.271, 9.976], [4.684, 0.914, 7.663], [0.214, 10.544, 1.03], [11.838, 5.856, 9.581], [9.138, 10.937, 11.889], [3.971, 5.186, 0.861], [2.746, 13.881, 8.756], [14.053, 12.881, 1.739], [1.726, 10.504, 3.044], [4.371, 13.396, 10.61], [10.399, 5.699, 11.593], [9.641, 6.12, 1.121], [1.756, 1.823, 9.576], [13.002, 3.712, 4.148], [11.871, 1.452, 13.04], [12.632, 10.732, 11.378], [10.667, 11.342, 9.967], [0.618, 4.767, 5.461]], "Se": [[13.393, 11.394, 7.772], [4.615, 9.6, 12.108], [11.661, 8.308, 13.794], [3.422, 0.34, 12.546], [8.659, 2.868, 12.968], [9.202, 5.255, 4.775], [7.059, 3.702, 2.415], [2.771, 3.467, 8.098], [1.685, 10.998, 13.367], [9.413, 13.258, 12.662], [8.729, 8.102, 10.101], [1.986, 5.316, 3.573], [6.121, 13.124, 7.468], [0.128, 8.299, 6.397], [2.984, 12.539, 2.7], [11.507, 0.223, 4.903], [3.428, 2.802, 1.112], [5.559, 4.54, 5.718], [8.35, 3.565, 9.209], [10.532, 8.9, 6.901], [11.672, 13.264, 1.524], [0.024, 2.089, 13.046], [12.651, 8.19, 3.305], [0.021, 2.332, 2.571], [5.791, 10.62, 4.535], [1.414, 7.401, 12.709], [0.257, 1.087, 6.685], [8.26, 1.846, 5.862], [6.243, 11.585, 0.799], [6.077, 13.995, 3.544], [11.443, 3.388, 7.313], [9.25, 9.437, 2.509], [10.528, 2.614, 2.07], [12.475, 8.123, 10.047], [3.185, 1.959, 4.628], [3.827, 8.596, 1.243], [14.059, 5.007, 10.179], [7.496, 7.687, 6.5], [8.876, 12.171, 5.343], [6.281, 7.237, 3.239], [13.354, 12.957, 12.084], [5.769, 10.042, 8.717], [9.979, 0.113, 8.367], [5.656, 6.293, 9.169], [2.785, 11.059, 6.539], [5.279, 5.043, 13.022], [2.166, 9.145, 9.377], [7.219, 8.093, 13.838], [3.748, 7.65, 6.247]], "Si": [[12.57, 9.776, 6.325], [7.987, 7.678, 1.759], [9.775, 3.486, 11.031], [2.813, 9.046, 13.408], [13.104, 3.625, 11.691], [9.499, 2.25, 7.744], [9.583, 14.168, 6.119], [10.926, 8.055, 1.795], [5.586, 6.487, 6.887], [9.236, 4.416, 2.663], [1.718, 2.772, 6.17], [5.186, 11.991, 2.808], [3.789, 9.396, 7.756], [10.618, 9.126, 9.166], [1.04, 10.019, 7.59], [11.565, 13.306, 13.433], [7.001, 5.234, 4.089], [5.523, 9.55, 0.021], [10.655, 3.202, 14.045], [2.127, 3.113, 2.958], [6.624, 12.624, 5.289], [6.974, 8.097, 8.663], [12.554, 2.052, 5.801]]}}, "structure_relaxed_by_dft": {"cubic_cell_side_angstrom": 14.325, "positions_angstrom": {"As": [[1.278, 5.742, 14.217], [11.487, 10.846, 13.833], [2.23, 5.595, 11.94], [4.375, 1.568, 11.133], [12.286, 5.378, 12.766], [12.307, 1.977, 10.891], [13.865, 12.232, 4.209], [11.99, 10.572, 4.117], [5.995, 14.283, 10.15], [5.453, 0.399, 7.759], [14.278, 11.043, 1.216], [11.767, 6.231, 9.097], [9.513, 11.498, 12.411], [3.642, 5.493, 0.784], [3.196, 13.791, 8.192], [13.884, 13.35, 1.976], [1.317, 10.728, 3.297], [4.115, 12.644, 10.255], [10.472, 5.575, 11.112], [9.522, 6.267, 0.98], [2.47, 1.378, 9.536], [13.298, 4.095, 4.41], [12.786, 1.849, 13.328], [12.951, 10.966, 11.839], [11.016, 11.676, 10.436], [0.878, 4.913, 5.751]], "Se": [[13.666, 11.407, 7.782], [4.103, 9.408, 12.549], [11.142, 8.507, 13.798], [3.38, 13.947, 12.165], [9.169, 2.988, 13.027], [9.546, 5.342, 4.704], [7.436, 3.554, 2.531], [3.127, 3.291, 8.174], [1.7, 11.488, 13.948], [9.58, 13.905, 12.787], [8.661, 8.757, 10.413], [2.311, 5.461, 3.904], [6.662, 12.67, 7.28], [13.946, 8.187, 6.458], [2.83, 12.634, 3.215], [11.698, 0.794, 4.522], [3.363, 3.083, 1.189], [6.012, 4.329, 5.908], [8.502, 2.601, 9.545], [10.352, 9.649, 7.191], [11.523, 13.59, 1.481], [1.308, 3.328, 11.892], [12.577, 8.378, 3.136], [0.076, 2.738, 2.738], [5.986, 10.583, 4.333], [0.612, 8.068, 14.015], [0.198, 1.291, 6.916], [8.35, 1.669, 5.944], [5.851, 11.755, 0.721], [5.934, 14.032, 3.592], [11.38, 3.347, 7.473], [9.07, 9.477, 2.623], [11.161, 3.177, 1.851], [12.414, 8.31, 10.146], [3.202, 1.936, 4.72], [3.632, 8.89, 1.711], [13.961, 5.261, 9.349], [7.579, 7.766, 6.696], [9.202, 12.508, 4.552], [6.283, 7.003, 3.392], [13.487, 13.235, 12.461], [5.496, 9.65, 9.191], [10.514, 14.036, 7.906], [6.334, 5.942, 9.406], [2.8, 10.429, 6.586], [4.421, 5.206, 12.851], [1.826, 8.798, 9.491], [6.867, 8.112, 14.153], [3.822, 6.992, 6.81]], "Si": [[12.489, 9.952, 6.416], [7.848, 7.699, 1.845], [10.215, 3.213, 10.984], [2.442, 9.38, 14.104], [13.537, 3.992, 11.201], [9.695, 1.843, 7.781], [9.899, 0.005, 5.717], [10.758, 8.204, 1.718], [5.933, 6.229, 7.166], [9.504, 4.564, 2.555], [1.846, 2.797, 6.354], [5.006, 12.042, 2.856], [3.65, 8.903, 8.076], [10.637, 9.547, 9.47], [0.887, 9.72, 7.62], [11.7, 14.129, 13.594], [7.31, 5.113, 4.194], [5.223, 9.61, 0.224], [11.222, 3.491, 13.897], [2.251, 3.299, 3.156], [6.927, 12.567, 5.033], [7.117, 8.044, 8.911], [12.738, 2.311, 5.91]]}}, "run_times": ["melt and quench on a learned NEP in LAMMPS, and an anneal on PET-MAD-S 1.6, 6 runs (96 to 102 atoms): 1,223 to 1,539 s each on 4 vCPUs (AMD EPYC).", "r²SCAN+rVV10 relaxation in VASP, 6 runs (96 to 102 atoms): 349 to 1,909 s each on 16 vCPUs (AMD EPYC, Intel Xeon).", "r²SCAN response to a field in VASP, 4 runs (96 to 102 atoms): 1,019 to 3,028 s each on 16 vCPUs (AMD EPYC, Intel Xeon).", "r²SCAN+rVV10 force constants in VASP, 4 runs (96 to 102 atoms): 541 to 732 s each on 16 vCPUs (AMD EPYC).", "r²SCAN+rVV10 elastic constants in VASP, 6 runs (96 to 102 atoms): 704 to 1,163 s each on 16 vCPUs (AMD EPYC, Intel Xeon).", "HSE06 levels in VASP, 4 runs (96 to 102 atoms): 160 to 220 s each on 16 vCPUs (AMD EPYC, Intel Xeon).", "r²SCAN optical spectrum in VASP, 4 runs (96 to 102 atoms): 395 to 635 s each on 16 vCPUs (AMD EPYC, Intel Xeon)."]}